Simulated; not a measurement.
{"formula": "RaAg2SnSe4", "space_group": "I222", "property": "spin–orbit splittings at the band edges", "method": {"name": "r²SCAN with spin–orbit coupling", "program": "dft", "known_error": "In our tests on 11 semiconductors with no atom heavier than tellurium, r²SCAN's split-off energies were typically 5% under the measured ones (in Carrier and Wei, arXiv:cond-mat/0403409), while its gaps are usually too narrow, and its spin splittings have had only one test against measurement (Sakano et al., arXiv:1205.3005)."}, "notes": ["The bands, and so the gap, were made self-consistent with spin–orbit coupling, with no atom moved.", "Coordinates of k are in the reciprocal axes of the conventional cell.", "The remaining notes are on the crystal's structure and ground state.", "Nearly all the compounds of Ra from which the hull is built are copies of like elements' compounds, so a missing competing phase is likelier than usual.", "r²SCAN+rVV10 puts Cu's and Ag's filled d levels too high, so such a compound's gap is typically 0.6 to 1.1 eV too narrow, and can close."], "values": {"r²SCAN_gap_without_the_coupling_eV": 0.55, "r²SCAN_gap_with_the_coupling_eV": 0.55, "valence_top_at": "zone-boundary point k = (0, 0, 1)", "conduction_bottom_at": "Γ", "valence_spin_splitting_meV": 0, "valence_spin_splitting_coefficient_α_eV_Å": "under 0.05", "conduction_spin_splitting_meV": 0, "conduction_spin_splitting_coefficient_α_eV_Å": "under 0.05"}, "structure": {"cell": {"a": 7.107, "b": 7.594, "c": 8.534}, "sites": [["Ag", "4i", 0, 0, 0.3239], ["Ra", "2b", 0.5, 0, 0], ["Sn", "2d", 0, 0.5, 0], ["Se", "8k", 0.2052, 0.3058, 0.1713]], "relaxed_in": "r²SCAN+rVV10", "starting_structure": "a calculated one, made by putting other elements into a structure from the Materials Project or the Crystallography Open Database, with its cell estimated from like compounds, by learned potentials and a fit to DFT's volumes"}, "ground_state": {"method": "r²SCAN+rVV10", "program": "dft", "energy_above_hull_meV_per_atom": 0, "magnetic_order": "none"}, "notes_on_the_results": {"notes": ["Without the coupling, neither edge is a threefold level that lies clear of the other bands, so no split-off energy is given.", "Spins at the valence edge: the band's two branches lie within 1 meV of each other. Near the zone-boundary point k = (0, 0, 1) they have no splitting that is linear in k, or one with a coefficient under 0.05 eV Å. The fit gives about 0.037, which is too small to be resolved here.", "Spins at the conduction edge: the band's two branches lie within 1 meV of each other. Near Γ they have no splitting that is linear in k, or one with a coefficient under 0.05 eV Å. The fit gives about 0.029, which is too small to be resolved here."]}, "run_times": {"this_property": ["r²SCAN single point, 2 runs (8 atoms): 28 s (45 k-points) and 47 s (192 k-points) on 4 vCPUs (Intel Xeon).", "r²SCAN single point with band energies, 2 runs (8 atoms, 108 k-points): 47 s (bands at 8 k-points) and 2.1 min (bands at 107 k-points) on 4 vCPUs (Intel Xeon).", "r²SCAN+SOC single point with band energies (8 atoms, 4×4×4 k-mesh, with a search for the band edges over many further k-points): 2.8 min on 16 vCPUs (Intel Xeon).", "Together these used 61 vCPU-minutes."]}}